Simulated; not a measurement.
{"formula": "In2Te2Se", "space_group": "Cc", "property": "band gap", "method": {"name": "HSE06, without phonons or spin–orbit coupling, but for the values that name the coupling", "program": "dft", "known_error": "In our tests on 150 semiconductors to which it gave 1 to 4 eV, HSE06 missed the measured gap by 0.3 eV on average, and was up to about 1 eV too narrow in ionic ones."}, "notes": ["The change that spin–orbit coupling makes to the gap is from HSE06 made self-consistent with it.", "In our tests on 16 gaps under 4 eV, HSE06 with the coupling was 0.2 eV narrower than measured on average, and it can be 1 eV narrower in an ionic crystal."], "structure": {"cell": {"a": 7.445, "b": 12.829, "c": 7.536, "beta": 109.44}, "sites": [["In", "4a", 0, 0.0895, 0], ["In", "4a", 0.046, 0.2575, 0.5094], ["Te", "4a", 0.1494, 0.2773, 0.9034], ["Te", "4a", 0.1939, 0.076, 0.3937], ["Se", "4a", 0.1397, 0.4185, 0.3629]], "relaxed_in": "r²SCAN+rVV10", "starting_structure": "a calculated one, made by putting other elements into a structure from the Materials Project or the Crystallography Open Database and relaxing it with the learned potential PET-OMat"}, "values": {"band_gap_eV": 1.69, "gap_type": "direct", "valence_top_at": "Γ", "conduction_bottom_at": "Γ", "least_direct_gap_eV": 1.69, "band_gap_with_spin_orbit_eV": 1.49, "least_direct_gap_with_spin_orbit_eV": 1.49}, "ground_state": {"method": "r²SCAN+rVV10", "program": "dft", "energy_above_hull_meV_per_atom": 11, "band_gap_eV": 1.3, "band_gap_with_spin_orbit_eV": 1.13, "magnetic_order": "none"}, "run_times": {"this_property": ["HSE06 single point with band energies (10 atoms, 60 k-points, bands at 3 k-points): 33 s on 32 vCPUs (AMD EPYC).", "HSE06 single point (10 atoms, 18 k-points): 16 s on 16 vCPUs (AMD EPYC).", "HSE06+SOC single point (10 atoms, 18 k-points): 3.4 min on 16 vCPUs (Intel Xeon).", "Together these used 75 vCPU-minutes."]}}